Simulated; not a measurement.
{"formula": "MgMoO4", "space_group": "C2/m", "property": "shifts of the vibrations at Γ with pressure", "method": {"name": "harmonic modes at Γ, from force constants by perturbation theory in r²SCAN, in cells with 2% less and more volume, with the shape and atoms relaxed", "program": "The DFT code, with our own scripts for the modes and their slopes", "known_error": "In our tests on 14 insulators without moments, half of 62 measured slopes, all under 10 cm⁻¹ per GPa, were met within 0.4, and nine in ten within 1.1."}, "notes": ["A Grüneisen parameter is −d ln ν/d ln V, and a slope is that times the frequency over the bulk modulus, both at zero pressure and 0 K.", "Under 50 cm⁻¹ neither a Grüneisen parameter nor a slope counts as a value, since a small error in the forces can change them much.", "In our tests, two codes' Grüneisen parameters differed by up to 0.15 for lines above 170 cm⁻¹, and mostly by up to 0.4 for those from 90 to 150, and none under 90 was compared. For a line near 90 cm⁻¹ that pressure softens fast, they were −5.9 and −4.4.", "Polar modes are taken at their transverse frequencies.", "The cell's angles change too, so the axes' changes needn't add up to the volume's.", "The remaining notes are on the crystal's structure and ground state.", "In a wide-gap oxide of Ti, V, Nb, Ta, Mo or W, the gap in r²SCAN is typically 0 to 15% below the measured edge of absorption, by our tests."], "caution": "Some of these results are doubtful; see the notes after them.", "structure": {"cell": {"a": 10.289, "b": 9.276, "c": 7.042, "beta": 107.12}, "sites": [["Mg", "4g", 0, 0.1793, 0], ["Mg", "4i", 0.201, 0, 0.3579], ["Mo", "4h", 0, 0.2496, 0.5], ["Mo", "4i", 0.2697, 0, 0.905], ["O", "4i", 0.1407, 0, 0.0392], ["O", "4i", 0.1995, 0, 0.6453], ["O", "8j", 0.0417, 0.1527, 0.3037], ["O", "8j", 0.1343, 0.3441, 0.0282], ["O", "8j", 0.1419, 0.3555, 0.6084]], "relaxed_in": "r²SCAN", "starting_structure": "a measured one from the Crystallography Open Database"}, "values": {"highest_mode_slope_cm-1_per_GPa": 5.8, "highest_mode_gruneisen_parameter": 0.54, "least_gruneisen_parameter_of_modes_from_50_cm-1": -3.6, "modes": [{"frequency_cm-1": 41, "symmetry": "Bg", "allowed_in": "Raman", "gruneisen_parameter": null, "slope_cm-1_per_GPa": null, "kinetic_energy_and_motion": "O 72%, Mo 17%; turns MoO₄ groups"}, {"frequency_cm-1": 69, "symmetry": "Bg", "allowed_in": "Raman", "gruneisen_parameter": -3.6, "slope_cm-1_per_GPa": -2.7, "kinetic_energy_and_motion": "O 56%, Mo 41%; shifts MoO₄ groups"}, {"frequency_cm-1": 84, "symmetry": "Au", "allowed_in": "infrared", "gruneisen_parameter": -0.3, "slope_cm-1_per_GPa": -0.3, "kinetic_energy_and_motion": "Mo 60%, O 35%; shifts MoO₄ groups"}, {"frequency_cm-1": 90, "symmetry": "Bu", "allowed_in": "infrared", "gruneisen_parameter": 0.3, "slope_cm-1_per_GPa": 0.3, "kinetic_energy_and_motion": "Mo 60%, O 31%; shifts MoO₄ groups"}, {"frequency_cm-1": 91, "symmetry": "Ag", "allowed_in": "Raman", "gruneisen_parameter": 0.2, "slope_cm-1_per_GPa": 0.2, "kinetic_energy_and_motion": "Mo 56%, O 39%; shifts MoO₄ groups"}, {"frequency_cm-1": 92, "symmetry": "Bg", "allowed_in": "Raman", "gruneisen_parameter": -0.7, "slope_cm-1_per_GPa": -0.7, "kinetic_energy_and_motion": "O 60%, Mo 35%; shifts MoO₄ groups"}, {"frequency_cm-1": 108, "symmetry": "Bg", "allowed_in": "Raman", "gruneisen_parameter": -0.5, "slope_cm-1_per_GPa": -0.6, "kinetic_energy_and_motion": "O 58%, Mo 38%; shifts MoO₄ groups"}, {"frequency_cm-1": 124, "symmetry": "Bg", "allowed_in": "Raman", "gruneisen_parameter": -1.3, "slope_cm-1_per_GPa": -1.7, "kinetic_energy_and_motion": "O 64%, Mo 30%; turns MoO₄ groups"}, {"frequency_cm-1": 127, "symmetry": "Au", "allowed_in": "infrared", "gruneisen_parameter": -1.4, "slope_cm-1_per_GPa": -1.9, "kinetic_energy_and_motion": "O 97%; turns MoO₄ groups"}, {"frequency_cm-1": 128, "symmetry": "Ag", "allowed_in": "Raman", "gruneisen_parameter": 0.7, "slope_cm-1_per_GPa": 0.9, "kinetic_energy_and_motion": "Mo 58%, O 28%; shifts MoO₄ groups"}, {"frequency_cm-1": 143, "symmetry": "Bu", "allowed_in": "infrared", "gruneisen_parameter": 0.4, "slope_cm-1_per_GPa": 0.6, "kinetic_energy_and_motion": "O 57%, Mo 39%; shifts MoO₄ groups"}, {"frequency_cm-1": 159, "symmetry": "Ag", "allowed_in": "Raman", "gruneisen_parameter": 0.3, "slope_cm-1_per_GPa": 0.5, "kinetic_energy_and_motion": "Mo 58%, O 37%; shifts MoO₄ groups"}, {"frequency_cm-1": 164, "symmetry": "Bg", "allowed_in": "Raman", "gruneisen_parameter": -0.2, "slope_cm-1_per_GPa": -0.3, "kinetic_energy_and_motion": "O 70%, Mg 24%; turns MoO₄ groups"}, {"frequency_cm-1": 184, "symmetry": "Ag", "allowed_in": "Raman", "gruneisen_parameter": -0.13, "slope_cm-1_per_GPa": -0.3, "kinetic_energy_and_motion": "O 81%; turns MoO₄ groups"}, {"frequency_cm-1": 191, "symmetry": "Au", "allowed_in": "infrared", "gruneisen_parameter": -0.36, "slope_cm-1_per_GPa": -0.8, "kinetic_energy_and_motion": "O 93%; turns MoO₄ groups"}, {"frequency_cm-1": 201, "symmetry": "Bu", "allowed_in": "infrared", "gruneisen_parameter": 0.19, "slope_cm-1_per_GPa": 0.4, "kinetic_energy_and_motion": "O 68%, Mo 16%, Mg 15%"}, {"frequency_cm-1": 207, "symmetry": "Bg", "allowed_in": "Raman", "gruneisen_parameter": -0.17, "slope_cm-1_per_GPa": -0.4, "kinetic_energy_and_motion": "O 67%, Mg 17%, Mo 16%; turns MoO₄ groups"}, {"frequency_cm-1": 210, "symmetry": "Ag", "allowed_in": "Raman", "gruneisen_parameter": 0.0, "slope_cm-1_per_GPa": 0.0, "kinetic_energy_and_motion": "O 69%, Mg 20%; turns MoO₄ groups"}, {"frequency_cm-1": 215, "symmetry": "Bu", "allowed_in": "infrared", "gruneisen_parameter": 0.22, "slope_cm-1_per_GPa": 0.5, "kinetic_energy_and_motion": "O 68%, Mg 27%; turns MoO₄ groups"}, {"frequency_cm-1": 223, "symmetry": "Au", "allowed_in": "infrared", "gruneisen_parameter": 0.07, "slope_cm-1_per_GPa": 0.2, "kinetic_energy_and_motion": "O 80%, Mg 17%; turns MoO₄ groups"}, {"frequency_cm-1": 232, "symmetry": "Bu", "allowed_in": "infrared", "gruneisen_parameter": 0.44, "slope_cm-1_per_GPa": 1.1, "kinetic_energy_and_motion": "O 75%, Mg 16%; turns MoO₄ groups"}, {"frequency_cm-1": 277, "symmetry": "Bu", "allowed_in": "infrared", "gruneisen_parameter": -0.44, "slope_cm-1_per_GPa": -1.3, "kinetic_energy_and_motion": "O 84%; bends MoO₄ groups"}, {"frequency_cm-1": 278, "symmetry": "Au", "allowed_in": "infrared", "gruneisen_parameter": 0.57, "slope_cm-1_per_GPa": 1.7, "kinetic_energy_and_motion": "O 63%, Mg 22%; bends MoO₄ groups"}, {"frequency_cm-1": 279, "symmetry": "Ag", "allowed_in": "Raman", "gruneisen_parameter": -0.09, "slope_cm-1_per_GPa": -0.3, "kinetic_energy_and_motion": "O 74%; bends MoO₄ groups"}, {"frequency_cm-1": 282, "symmetry": "Bg", "allowed_in": "Raman", "gruneisen_parameter": 0.16, "slope_cm-1_per_GPa": 0.5, "kinetic_energy_and_motion": "O 74%, Mg 19%; bends MoO₄ groups"}, {"frequency_cm-1": 293, "symmetry": "Au", "allowed_in": "infrared", "gruneisen_parameter": 0.06, "slope_cm-1_per_GPa": 0.2, "kinetic_energy_and_motion": "O 80%, Mg 19%; bends MoO₄ groups"}, {"frequency_cm-1": 302, "symmetry": "Bg", "allowed_in": "Raman", "gruneisen_parameter": 2.56, "slope_cm-1_per_GPa": 8.4, "kinetic_energy_and_motion": "Mg 62%, O 22%, Mo 15%; stretches Mg–O"}, {"frequency_cm-1": 304, "symmetry": "Bu", "allowed_in": "infrared", "gruneisen_parameter": 0.6, "slope_cm-1_per_GPa": 2.0, "kinetic_energy_and_motion": "O 59%, Mg 26%, Mo 15%; bends MoO₄ groups"}, {"frequency_cm-1": 305, "symmetry": "Au", "allowed_in": "infrared", "gruneisen_parameter": 1.07, "slope_cm-1_per_GPa": 3.6, "kinetic_energy_and_motion": "O 56%, Mg 39%"}, {"frequency_cm-1": 312, "symmetry": "Bu", "allowed_in": "infrared", "gruneisen_parameter": 1.09, "slope_cm-1_per_GPa": 3.7, "kinetic_energy_and_motion": "O 51%, Mg 32%, Mo 17%; bends MoO₄ groups"}, {"frequency_cm-1": 314, "symmetry": "Bg", "allowed_in": "Raman", "gruneisen_parameter": 2.9, "slope_cm-1_per_GPa": 9.9, "kinetic_energy_and_motion": "Mg 56%, O 39%; stretches Mg–O"}, {"frequency_cm-1": 314, "symmetry": "Ag", "allowed_in": "Raman", "gruneisen_parameter": 2.02, "slope_cm-1_per_GPa": 6.9, "kinetic_energy_and_motion": "Mg 60%, O 27%; stretches Mg–O"}, {"frequency_cm-1": 325, "symmetry": "Au", "allowed_in": "infrared", "gruneisen_parameter": 3.03, "slope_cm-1_per_GPa": 10.8, "kinetic_energy_and_motion": "Mg 63%, O 31%; stretches Mg–O"}, {"frequency_cm-1": 328, "symmetry": "Bg", "allowed_in": "Raman", "gruneisen_parameter": 1.55, "slope_cm-1_per_GPa": 5.5, "kinetic_energy_and_motion": "O 48%, Mg 40%"}, {"frequency_cm-1": 330, "symmetry": "Bu", "allowed_in": "infrared", "gruneisen_parameter": 2.23, "slope_cm-1_per_GPa": 8.0, "kinetic_energy_and_motion": "Mg 60%, O 26%; stretches Mg–O"}, {"frequency_cm-1": 339, "symmetry": "Ag", "allowed_in": "Raman", "gruneisen_parameter": 0.48, "slope_cm-1_per_GPa": 1.8, "kinetic_energy_and_motion": "O 96%; bends MoO₄ groups"}, {"frequency_cm-1": 340, "symmetry": "Bu", "allowed_in": "infrared", "gruneisen_parameter": 2.72, "slope_cm-1_per_GPa": 10.1, "kinetic_energy_and_motion": "Mg 77%, O 16%; stretches Mg–O"}, {"frequency_cm-1": 342, "symmetry": "Ag", "allowed_in": "Raman", "gruneisen_parameter": 2.63, "slope_cm-1_per_GPa": 9.8, "kinetic_energy_and_motion": "Mg 60%, O 36%; stretches Mg–O"}, {"frequency_cm-1": 348, "symmetry": "Ag", "allowed_in": "Raman", "gruneisen_parameter": 1.98, "slope_cm-1_per_GPa": 7.5, "kinetic_energy_and_motion": "Mg 68%, O 28%; stretches Mg–O"}, {"frequency_cm-1": 350, "symmetry": "Bu", "allowed_in": "infrared", "gruneisen_parameter": 2.25, "slope_cm-1_per_GPa": 8.6, "kinetic_energy_and_motion": "Mg 54%, O 43%; stretches Mg–O"}, {"frequency_cm-1": 356, "symmetry": "Au", "allowed_in": "infrared", "gruneisen_parameter": 0.29, "slope_cm-1_per_GPa": 1.1, "kinetic_energy_and_motion": "O 80%; bends MoO₄ groups"}, {"frequency_cm-1": 358, "symmetry": "Ag", "allowed_in": "Raman", "gruneisen_parameter": 0.75, "slope_cm-1_per_GPa": 2.9, "kinetic_energy_and_motion": "O 65%, Mg 29%; bends MoO₄ groups"}, {"frequency_cm-1": 359, "symmetry": "Bg", "allowed_in": "Raman", "gruneisen_parameter": 0.85, "slope_cm-1_per_GPa": 3.3, "kinetic_energy_and_motion": "O 77%, Mg 16%; bends MoO₄ groups"}, {"frequency_cm-1": 368, "symmetry": "Au", "allowed_in": "infrared", "gruneisen_parameter": 1.0, "slope_cm-1_per_GPa": 4.0, "kinetic_energy_and_motion": "O 96%; bends MoO₄ groups"}, {"frequency_cm-1": 374, "symmetry": "Bu", "allowed_in": "infrared", "gruneisen_parameter": 1.07, "slope_cm-1_per_GPa": 4.4, "kinetic_energy_and_motion": "O 69%, Mg 24%; bends MoO₄ groups"}, {"frequency_cm-1": 376, "symmetry": "Ag", "allowed_in": "Raman", "gruneisen_parameter": 0.41, "slope_cm-1_per_GPa": 1.7, "kinetic_energy_and_motion": "O 92%; bends MoO₄ groups"}, {"frequency_cm-1": 377, "symmetry": "Bg", "allowed_in": "Raman", "gruneisen_parameter": 1.12, "slope_cm-1_per_GPa": 4.6, "kinetic_energy_and_motion": "O 75%, Mg 18%; bends MoO₄ groups"}, {"frequency_cm-1": 381, "symmetry": "Bu", "allowed_in": "infrared", "gruneisen_parameter": 0.45, "slope_cm-1_per_GPa": 1.9, "kinetic_energy_and_motion": "O 79%; bends MoO₄ groups"}, {"frequency_cm-1": 392, "symmetry": "Ag", "allowed_in": "Raman", "gruneisen_parameter": 0.88, "slope_cm-1_per_GPa": 3.8, "kinetic_energy_and_motion": "O 94%; bends MoO₄ groups"}, {"frequency_cm-1": 409, "symmetry": "Au", "allowed_in": "infrared", "gruneisen_parameter": 1.45, "slope_cm-1_per_GPa": 6.4, "kinetic_energy_and_motion": "O 90%; bends MoO₄ groups"}, {"frequency_cm-1": 409, "symmetry": "Bg", "allowed_in": "Raman", "gruneisen_parameter": 1.59, "slope_cm-1_per_GPa": 7.1, "kinetic_energy_and_motion": "O 78%, Mg 18%; bends MoO₄ groups"}, {"frequency_cm-1": 424, "symmetry": "Bu", "allowed_in": "infrared", "gruneisen_parameter": 1.77, "slope_cm-1_per_GPa": 8.2, "kinetic_energy_and_motion": "O 81%; bends MoO₄ groups"}, {"frequency_cm-1": 431, "symmetry": "Ag", "allowed_in": "Raman", "gruneisen_parameter": 1.51, "slope_cm-1_per_GPa": 7.1, "kinetic_energy_and_motion": "O 90%; bends MoO₄ groups"}, {"frequency_cm-1": 729, "symmetry": "Bu", "allowed_in": "infrared", "gruneisen_parameter": 0.8, "slope_cm-1_per_GPa": 6.4, "kinetic_energy_and_motion": "O 79%, Mo 20%; stretches Mo–O antisymmetrically"}, {"frequency_cm-1": 766, "symmetry": "Ag", "allowed_in": "Raman", "gruneisen_parameter": 0.78, "slope_cm-1_per_GPa": 6.5, "kinetic_energy_and_motion": "O 83%, Mo 16%; stretches Mo–O antisymmetrically"}, {"frequency_cm-1": 781, "symmetry": "Bg", "allowed_in": "Raman", "gruneisen_parameter": 0.7, "slope_cm-1_per_GPa": 6.0, "kinetic_energy_and_motion": "O 78%, Mo 21%; stretches Mo–O antisymmetrically"}, {"frequency_cm-1": 819, "symmetry": "Au", "allowed_in": "infrared", "gruneisen_parameter": 0.67, "slope_cm-1_per_GPa": 6.0, "kinetic_energy_and_motion": "O 86%; stretches Mo–O antisymmetrically"}, {"frequency_cm-1": 833, "symmetry": "Bu", "allowed_in": "infrared", "gruneisen_parameter": 0.68, "slope_cm-1_per_GPa": 6.1, "kinetic_energy_and_motion": "O 81%, Mo 18%; stretches Mo–O antisymmetrically"}, {"frequency_cm-1": 861, "symmetry": "Ag", "allowed_in": "Raman", "gruneisen_parameter": 0.66, "slope_cm-1_per_GPa": 6.2, "kinetic_energy_and_motion": "O 86%; stretches Mo–O antisymmetrically"}, {"frequency_cm-1": 882, "symmetry": "Bg", "allowed_in": "Raman", "gruneisen_parameter": 0.51, "slope_cm-1_per_GPa": 4.9, "kinetic_energy_and_motion": "O 80%, Mo 20%; stretches Mo–O antisymmetrically"}, {"frequency_cm-1": 889, "symmetry": "Bu", "allowed_in": "infrared", "gruneisen_parameter": 0.39, "slope_cm-1_per_GPa": 3.8, "kinetic_energy_and_motion": "O 82%, Mo 18%; stretches Mo–O antisymmetrically"}, {"frequency_cm-1": 913, "symmetry": "Ag", "allowed_in": "Raman", "gruneisen_parameter": 0.36, "slope_cm-1_per_GPa": 3.6, "kinetic_energy_and_motion": "O 84%, Mo 16%; stretches Mo–O antisymmetrically"}, {"frequency_cm-1": 921, "symmetry": "Bg", "allowed_in": "Raman", "gruneisen_parameter": 0.58, "slope_cm-1_per_GPa": 5.8, "kinetic_energy_and_motion": "O 79%, Mo 20%; stretches Mo–O antisymmetrically"}, {"frequency_cm-1": 945, "symmetry": "Bu", "allowed_in": "infrared", "gruneisen_parameter": 0.49, "slope_cm-1_per_GPa": 5.0, "kinetic_energy_and_motion": "O 83%, Mo 16%; stretches Mo–O antisymmetrically"}, {"frequency_cm-1": 950, "symmetry": "Au", "allowed_in": "infrared", "gruneisen_parameter": 0.57, "slope_cm-1_per_GPa": 5.9, "kinetic_energy_and_motion": "O 87%; stretches Mo–O antisymmetrically"}, {"frequency_cm-1": 964, "symmetry": "Au", "allowed_in": "infrared", "gruneisen_parameter": 0.5, "slope_cm-1_per_GPa": 5.2, "kinetic_energy_and_motion": "O 93%; stretches Mo–O"}, {"frequency_cm-1": 974, "symmetry": "Ag", "allowed_in": "Raman", "gruneisen_parameter": 0.51, "slope_cm-1_per_GPa": 5.4, "kinetic_energy_and_motion": "O 96%; stretches Mo–O"}, {"frequency_cm-1": 985, "symmetry": "Bu", "allowed_in": "infrared", "gruneisen_parameter": 0.52, "slope_cm-1_per_GPa": 5.6, "kinetic_energy_and_motion": "O 97%; stretches Mo–O"}, {"frequency_cm-1": 990, "symmetry": "Ag", "allowed_in": "Raman", "gruneisen_parameter": 0.54, "slope_cm-1_per_GPa": 5.8, "kinetic_energy_and_motion": "O 97%; stretches Mo–O"}], "bulk_modulus_GPa": 92, "percent_change_of_axes_for_1_percent_of_volume": {"a": 0.3, "b": 0.4, "c": 0.21}}, "ground_state": {"method": "r²SCAN", "program": "dft", "energy_above_hull_meV_per_atom": 0, "magnetic_order": "none"}, "notes_on_the_results": {"notes": ["In its harmonic spectrum, by frozen waves, a mode at Γ or on the zone's boundary is too soft, beside the calculation's noise, to be sure of its frequency or that it's real."]}, "run_times": {"this_property": ["r²SCAN relaxation in a fixed cell, 7 runs (24 atoms, 120 k-points): from 12 s (2 steps) to 33 s (5 steps) on 16 vCPUs (AMD EPYC), summing to 3.0 min.", "r²SCAN DFPT Γ-point phonons with their ground state, 3 runs (24 atoms, 36 k-points): 42 to 46 s each on 16 vCPUs (AMD EPYC), summing to 2.2 min.", "Together these used 83 vCPU-minutes."]}}